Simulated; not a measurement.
{"formula": "CsAgHfTe3", "space_group": "P2_1/m", "property": "point defect", "of": {"defect": "Hf on Ag's site"}, "method": {"name": "r²SCAN+rVV10 supercell at one k-point, searched from several starting structures in PBEsol, corrected for its size, and set against HSE06's band edges", "program": "VASP 6.6.1, with our DFT code for the band edges and the permittivity, and pydefect 0.10.1 for the correction"}, "notes": ["The remaining notes are on the crystal's structure and ground state.", "r²SCAN+rVV10 puts Cu's and Ag's filled d levels too high, so such a compound's gap is typically 0.6 to 1.1 eV too narrow, and can close.", "With spin–orbit coupling a gap in r²SCAN+rVV10 is usually too narrow, so it needn't be nearer the real one than the gap without."], "caution": "Some of these results are doubtful; see the notes after them.", "structure": {"cell": {"a": 9.495, "b": 4.231, "c": 10.968, "beta": 113.51}, "sites": [["Cs", "2e", 0.2496, 0.25, 0.2774], ["Ag", "2e", 0.0723, 0.25, 0.6004], ["Hf", "2e", 0.6935, 0.25, 0.1632], ["Te", "2e", 0.1119, 0.25, 0.8663], ["Te", "2e", 0.5338, 0.25, 0.8705], ["Te", "2e", 0.7472, 0.25, 0.4348]], "relaxed_in": "r²SCAN+rVV10", "starting_structure": "a calculated one, made by putting other elements into a structure from the Materials Project or the Crystallography Open Database and relaxing it with the learned potential PET-OMat"}, "values": {"host_band_gap_eV": 0.77, "stable_charges": [2, 1, 0], "transition_levels": [{"charges": "+2/+1", "above_valence_band_eV": 0.17, "below_conduction_band_eV": 0.6}, {"charges": "+1/0", "above_valence_band_eV": 0.68, "below_conduction_band_eV": 0.09}], "formation_energy_with_fermi_level_at_valence_band_top_eV": {"+3": 0.68, "+2": 0.66, "+1": 0.83, "0": 1.51, "-1": 2.56}, "formation_energy_with_fermi_level_in_mid_gap_eV": 1.22, "growth_for_these_energies": {"favours_the_defect": "most", "chemical_potentials_from_elements_at_0_K_eV": {"Hf": -1.2, "Ag": 0.0}, "in_equilibrium_with": ["elemental Ag", "solid HfTe₂ from the Materials Project", "solid Cs₂HfTe₃ from Alexandria"]}, "opposite_growth": {"chemical_potentials_from_elements_at_0_K_eV": {"Hf": -2.99, "Ag": -0.14}, "in_equilibrium_with": ["solid Cs₂Ag₂HfTe₄ (structure by analogy)", "solid HfTe₅ from the Materials Project", "solid CsAg₅Te₃ from the Materials Project"], "adds_to_formation_energy_eV": 1.65}, "unpaired_electrons": {"+2": 1, "+1": 2, "0": 1}, "capture_of_a_carrier": {"charge_before": 2, "captures": "electron", "zero_phonon_line_eV": 0.6, "relaxation_energy_eV": 0.34, "mean_phonon_energy_meV": 10, "huang_rhys_factor": 32.9, "classical_barrier_to_nonradiative_capture_eV": 0.05, "emission_peak_if_radiative_eV": null, "emission_width_at_300_K_eV": null}}, "ground_state": {"method": "r²SCAN+rVV10", "program": "our DFT code", "energy_above_hull_meV_per_atom": 0, "magnetic_order": "none"}, "notes_on_the_results": {"notes": ["Charges from +3 to −1 were calculated, in a supercell of 48 atoms whose images lie 11.3 Å apart. There, at one mean-value k-point, away from Γ, VASP relaxed 20 defect structures with PBEsol, and then, with r²SCAN+rVV10, the best at each charge that the defect held. A relaxation stops, often at its first step in the second functional, once it is predicted to gain under 4 meV more in the first or 8 meV in the second, and that gain is counted. One that runs out of steps may have up to 50 meV left. The size correction (after Kumagai and Oba) uses a static permittivity of 8 to 24 by axis, from our DFT code's perturbation theory with r²SCAN. That functional gives this crystal a direct gap of only 0.49 eV, so the permittivity is a rough one, from a coarse k-mesh that avoids the points of high symmetry.", "Aligned by the mean electrostatic potential, HSE06's valence-band top lies 0.19 eV below r²SCAN+rVV10's, and its conduction-band bottom 0.15 eV above r²SCAN+rVV10's, whose gap is 0.43 eV with the supercell's settings. These values leave out spin–orbit coupling, which narrows the ground state's gap by 0.13 eV. Unless it is said below, a deep level stays put while those edges move, so its depth changes by that edge's shift.", "No negative state was found to be stable in the gap (though the crossing (0/−1) lies only 0.28 eV inside the conduction band).", "At a charge of +2, with one unpaired electron and 88% of the atoms' spin on two Hf, it has 4 Te at 2.75 to 2.79 Å, 2 Ag at 3.13 to 3.23 Å and 1 Hf at 3.33 Å, where Ag had 4 Te at 2.79 to 2.89 Å, 2 Ag at 2.97 Å and 2 Hf at 3.40 Å (of which 1 Hf is now 3.72 Å away). At a charge of +1, with two unpaired electrons and 91% of the atoms' spin on three Hf, it has 4 Te at 2.76 to 2.83 Å, 2 Ag at 3.22 Å and 2 Hf at 3.28 Å, where Ag had 4 Te at 2.79 to 2.89 Å, 2 Ag at 2.97 Å and 2 Hf at 3.40 Å, and lies 0.3 Å off the site. At a charge of 0, with one unpaired electron and 76% of the atoms' spin on two Hf, it has 4 Te at 2.78 to 2.86 Å, 2 Hf at 3.12 to 3.18 Å and 2 Ag at 3.23 Å, where Ag had 4 Te at 2.79 to 2.89 Å, 2 Ag at 2.97 Å and 2 Hf at 3.40 Å, and lies 0.3 Å off the site.", "At a charge of +2 the defect can capture an electron from the conduction-band bottom, which frees 0.60 eV. The atoms then move, by 5.9 amu^½ Å in mass-weighted distance, and give 0.34 eV to phonons, so the emission peaks at 0.27 eV. Of that relaxation, 0.08 eV is the correction for the cell's size, mostly for the ions' polarisation beyond it. The motion and its forces are only those within the cell. By the forces that set off that motion, the phonons' mean energy is 10 meV, and so the Huang–Rhys factor is 33. That makes the band 0.14 eV wide at half its height in the cold, and 0.31 eV at 300 K. The two states' parabolas cross 0.05 eV up, which is the classical barrier to capture without light. Any error in HSE06's gap passes into these energies. Stiff modes rule the phonons' mean energy, so the Huang–Rhys factor is a lower bound. By these energies so much of what the capture frees goes to phonons that it would hardly give light, so its peak and width are only for information. In our tests in GaN, this method's emission peaks were 0.15 to 0.9 eV too low.", "Where Hf has a partly filled d or f shell, its levels are less sure, since r²SCAN misplaces such a shell. That near the valence-band top, and at so high a charge, (+2/+1) may not lie in the gap at all, given the error of the correction for the cell's size.", "At a charge of +3, where it isn't stable, the last carriers may be the band's own, which only so small a cell holds near the defect. The level (+2/+1) lies inside r²SCAN's own valence band, and would leave the gap if it moved with that edge to HSE06's. Each charge's spin was chosen at a k-point that splits degenerate levels, and in PBEsol unless another came close there, so a higher one may be the true one. Only the nearest neighbours are listed, so longer bonds may be left out."], "on_the_method": {"known_error": "This sort of defect wasn't checked systematically, but donors' levels deeper than 0.1 eV were 0.4 eV from measured ones on average, and anion vacancies' 0.6 eV; formation energies were 0.5 eV off for Schottky and Frenkel pairs, nearly all in halides, and a like calculation of neutral oxygen vacancies was 0.8 eV off."}}, "run_times": {"this_property": ["Our DFT code, r²SCAN single point (12 atoms, 24 k-points): 13 s on 4 vCPUs (Intel Xeon).", "Our DFT code, r²SCAN single point (12 atoms, 120 k-points): 12 s on 16 vCPUs (Intel Xeon).", "Our DFT code, r²SCAN single point with band energies (12 atoms, 60 k-points, bands at 118 k-points): 37 s on 16 vCPUs (Intel Xeon).", "Our DFT code, r²SCAN single point with band energies, 2 runs (12 atoms): 26 s (48 k-points, bands at 4 k-points) and 41 s (60 k-points, bands at 21 k-points) on 4 vCPUs (Intel Xeon).", "Our DFT code, HSE06 single point, 2 runs (12 atoms, 48 k-points): 2.1 to 2.3 min each on 32 vCPUs (Intel Xeon).", "Our DFT code, r²SCAN DFPT permittivity and Born charges with their ground state (12 atoms, 30 k-points): 3.0 min on 16 vCPUs (AMD EPYC).", "Our DFT code, r²SCAN DFPT Γ-point phonons with their ground state (12 atoms, 30 k-points): 29 min on 16 vCPUs (Intel Xeon).", "pydefect, finite-size charge corrections, 27 runs: 2 to 6 s each on 4 vCPUs (Intel Xeon), summing to 88 s.", "Its runs, timed or not, include those on the perfect crystal, and any on an element, but not those behind its hull of competing phases."]}}